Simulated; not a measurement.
{"formula": "Sc2MnCo3", "space_group": "P6_3/mmc", "property": "Bader charges", "method": {"name": "r²SCAN, with Bader's analysis of the density", "program": "our DFT code", "known_error": "In our tests on over 100 crystals, our DFT code's and VASP's mean charges of an element differed by 0.01 e in the median, and by about 0.3 e at most, in perchlorates, where our DFT code's match a calculation with all the electrons."}, "notes": ["A Bader charge is not an oxidation state: in a salt it's usually smaller, and in an alloy it also counts how the atoms share the space.", "Our own script averages the atoms' charges, and gives any maximum of the density on a bond between two like atoms of a non-metal or metalloid to those atoms.", "Electrons between the atoms, as in an electride, count as an atom's unless the density has a maximum there.", "The remaining notes are on the crystal's structure and ground state.", "r²SCAN puts the magnetic metals Cr, Fe and Co too low in energy beside many of their compounds, so one that has been made can seem unstable, most of all where that element is among its competing phases.", "r²SCAN can give a metal moments that are too large, or that the real one lacks, and can choose the wrong order."], "caution": "The crystal's structure or ground state is in some doubt; see the notes after the results.", "values": {"mean_charges_e": {"Sc": 1.45, "Mn": -0.28, "Co": -0.87}, "mean_basin_volumes_Å3": {"Sc": 11.0, "Mn": 15.2, "Co": 16.3}}, "structure": {"cell": {"a": 4.933, "c": 8.185}, "sites": [["Sc", "4f", "1/3", "2/3", 0.0639], ["Mn", "2a", 0, 0, 0], ["Co", "6h", 0.8298, 0.6596, 0.25]], "relaxed_in": "r²SCAN", "starting_structure": "a calculated one from the Open Quantum Materials Database"}, "ground_state": {"method": "r²SCAN", "program": "our DFT code", "energy_above_hull_meV_per_atom": 29, "magnetic_order": "ferromagnetic"}, "notes_on_the_results": {"notes": ["The remaining notes are on the crystal's structure and ground state.", "The crystal lies 29 meV per atom above another structure of this formula, one from our own calculations in space group C2/c."]}, "run_times": {"this_property": ["Our DFT code, r²SCAN single point with Bader charges (12 atoms, 600 k-points, spin-polarised): 29 s on 16 vCPUs (AMD EPYC)."]}}